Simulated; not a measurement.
{"formula": "Ag2Au9Al4", "space_group": "P-3m1", "property": "optical response and colour of a metal", "method": {"name": "r²SCAN", "program": "dft", "known_error": "In our tests on 21 metals, its reflectance near 633 nm missed the measured one by 4 percentage points in the median, but by 19 to 28 in copper, TiN and AuAl₂, and in an earlier test by 38 in VN."}, "notes": ["The spectrum is that of independent particles, without local fields or spin–orbit coupling. The free electrons' damping isn't calculated, but taken as 0.1 eV. The transitions between bands are smeared by 0.1 eV, and their lifetimes, which would smooth peaks and dips, are left out.", "A reflectance is a flat surface's at normal incidence, and the colour is that of its mirror reflection in daylight. They and ε are means over polarisations. The film is free-standing and has that mean ε, and the sunlight is AM1.5G. The sphere is far smaller than the wavelength, and a value for a range is a mean over photon energy.", "r²SCAN puts the filled d bands of Au too high, so any transitions from them begin too low, in a true metal by some tenths of an eV.", "The lowest plasmon is taken as the first energy at which ε₁ rises through zero with an ε₂ under 2, or under 5 if that zero is sharp."], "values": {"unscreened_plasma_energy_of_free_electrons_eV": 6.57, "least_unscreened_plasma_energy_over_polarisations_eV": 5.41, "polarisation_of_plasmon_and_onset": "across c", "lowest_plasmon_eV": null, "interband_onset_eV": null, "reflectance_percent": {"450 nm": 63, "550 nm": 77, "633 nm": 81, "650 nm": 81}, "permittivity_at_633_nm": {"ε1": -18, "ε2": 11}, "interband_ε2": {"0.5 eV": 108, "0.75 eV": 71, "1 eV": 43, "1.25 eV": 26, "1.5 eV": 18, "2 eV": 9.9, "3 eV": 6.4, "5 eV": 4.4}, "plasmonic_quality_−ε1/ε2_at_633_nm": 1.7, "colour_CIELAB": {"L*": 90, "a*": -3, "b*": 10, "C*": 11}, "sunlight_absorbed_by_an_opaque_piece_percent": 21, "daylight_through_a_10_nm_film_percent": 33, "width_of_hyperbolic_range_eV": 0.0, "absorption_of_a_small_sphere_in_water_um2_per_um3": {"400 to 700 nm": 24, "700 to 1350 nm": 2.1}, "mean_interband_ε2_from_800_to_2500_nm": 49}, "structure": {"cell": {"a": 4.359, "c": 16.132}, "sites": [["Ag", "2d", "1/3", "2/3", 0.2677], ["Au", "1a", 0, 0, 0], ["Au", "2c", 0, 0, 0.1789], ["Au", "2c", 0, 0, 0.354], ["Au", "2d", "1/3", "2/3", 0.0826], ["Au", "2d", "1/3", "2/3", 0.4515], ["Al", "2d", "1/3", "2/3", 0.6119], ["Al", "2d", "1/3", "2/3", 0.8812]], "relaxed_in": "r²SCAN", "starting_structure": "a calculated one from the Alexandria database"}, "ground_state": {"method": "r²SCAN", "program": "dft", "energy_above_hull_meV_per_atom": 81, "magnetic_order": "none"}, "notes_on_the_results": {"notes": ["The free electrons' plasma energy is 6.57 eV (7.1 across c and 5.4 along c). The plasmon is given for light polarised across c, where the crystal conducts best. That polarisation's ε₁ first rises through zero at 6.15 eV, but with an ε₂ of 3.5 that is too damped to count as a plasmon. With such a loss a zero counts only if its width is under a fifth of its energy, and this one's width is 5.00 eV. That polarisation has no plasmon up to 21 eV.", "For light polarised across c, the ε₂ of the transitions between bands is already over 1 at 0.3 eV, the lowest energy that is looked at, so no onset is given.", "At 633 nm, by axis, ε is −19 + 8.0i across c and −16 + 17i along c. Depending on the polarisation, it reflects 85% across c and 73% along c, a contrast of 12 points.", "The absorption of a small sphere of it in water has no strong, clear peak between 0.5 and 5 eV, but rises to 95 μm² per μm³ by 5 eV. The sphere's plasmon needs ε₁ near −3.5 and a small ε₂.", "From 6.15 eV to 6.34 eV, ε₁ is negative for one polarisation and positive for another. But to count as hyperbolic it has to be larger in size than ε₂ in both, and no such range is 0.05 eV wide. Within that stretch it comes nearest at 6.23 eV, where ε is 0.12 + 3.5i across c and −0.10 + 3.4i along c."]}, "run_times": {"this_property": ["r²SCAN single point with independent-particle optics (15 atoms, 300 k-points, 191 bands, k·p interpolation between the k-points): 2.9 min on 4 vCPUs (Intel Xeon)."]}}